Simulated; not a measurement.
{"material": "amorphous Ta₅₁Ti₂₈Al₁₆Nb₅ oxide", "nominal_atomic_percent": {"Al": 5.0, "Nb": 1.56, "O": 68.75, "Ta": 15.94, "Ti": 8.75}, "how_its_cells_were_made": "The learned potential PET-MAD-S 1.6 cooled 6 melts of about 98 atoms (starting temperature 3900 to 4400 K) at 87 to 97 K/ps, with its pressure corrected to DFT's, to 45% of their starting temperature, and then to 300 K in a few ps. VASP, in r²SCAN+rVV10 without spin, then relaxed each glass's atoms and volume at 0 K. Springs kept the hot anions from pairing. So fast a quench leaves more disorder than a real glass has, and the composition may really crystallise or unmix.", "cell": "Number 5 of 6. One cell's values scatter about the glass's.", "atoms_in_the_cell": {"Al": 4, "Nb": 2, "O": 69, "Ta": 16, "Ti": 9}, "structure": {"method": "A learned potential's quench, last relaxed in r²SCAN+rVV10 by our DFT code.", "cubic_cell_side_angstrom": 11.031, "positions_angstrom": {"Al": [[6.99, 9.62, 6.72], [4.93, 4.44, 7.01], [3.94, 2.21, 9.27], [6.83, 4.12, 10.97]], "Nb": [[9.6, 4.71, 9.12], [2.65, 6.55, 7.06]], "O": [[6.31, 5.7, 4.11], [10.96, 6.37, 4.5], [0.43, 1.02, 9.92], [3.78, 5.38, 5.88], [1.03, 9.97, 8.15], [6.13, 8.49, 5.67], [6.1, 0.11, 7.07], [8.37, 0.46, 2.3], [0.96, 5.92, 7.18], [9.01, 7.87, 1.52], [10.35, 8.01, 6.46], [2.63, 9.31, 3.08], [9.83, 9.43, 8.84], [2.66, 2.63, 10.42], [0.21, 2.3, 6.49], [10.14, 4.31, 7.26], [7.41, 10.85, 9.6], [6.37, 5.49, 7.29], [7.35, 8.58, 8.15], [11.0, 0.98, 3.5], [2.39, 10.23, 10.27], [9.91, 5.65, 2.36], [3.77, 5.3, 8.28], [3.24, 0.92, 8.23], [6.09, 8.58, 2.66], [5.17, 1.4, 10.17], [5.63, 1.5, 2.2], [6.62, 9.1, 0.13], [8.58, 9.94, 6.06], [2.42, 5.56, 3.52], [3.61, 10.29, 6.53], [1.01, 4.04, 1.38], [10.12, 5.61, 10.69], [8.92, 2.91, 8.98], [4.75, 9.8, 9.14], [8.14, 7.35, 10.23], [7.66, 4.95, 9.61], [2.37, 7.62, 5.51], [4.58, 10.24, 0.9], [8.06, 2.73, 6.08], [4.65, 2.77, 7.65], [0.45, 10.84, 5.71], [2.94, 7.98, 8.21], [4.94, 6.6, 0.76], [7.53, 2.64, 0.51], [0.96, 7.14, 2.3], [9.63, 10.18, 0.18], [0.6, 3.45, 4.12], [9.1, 6.34, 8.03], [10.4, 9.45, 3.09], [8.67, 5.35, 5.43], [7.32, 5.3, 1.15], [3.04, 8.24, 0.87], [5.13, 4.12, 10.45], [2.83, 1.69, 5.03], [0.84, 10.45, 1.07], [4.34, 7.08, 3.74], [7.68, 3.27, 3.41], [2.43, 5.87, 10.64], [0.58, 8.23, 10.53], [9.65, 0.6, 7.61], [8.33, 7.68, 4.13], [4.12, 3.65, 3.11], [5.52, 3.79, 5.37], [2.91, 0.91, 2.28], [5.47, 6.96, 9.35], [5.19, 1.02, 4.76], [10.61, 1.77, 1.08], [0.26, 3.76, 9.57]], "Ta": [[0.66, 4.92, 2.99], [4.27, 5.75, 10.21], [8.32, 9.3, 10.08], [9.44, 2.39, 7.25], [4.55, 0.93, 6.56], [0.87, 2.68, 10.9], [0.35, 10.18, 10.03], [10.2, 0.15, 2.02], [3.01, 9.96, 8.35], [10.18, 6.11, 6.28], [10.26, 9.92, 6.84], [2.71, 10.19, 1.41], [4.19, 1.81, 3.34], [9.91, 7.66, 3.16], [0.94, 1.57, 4.98], [7.15, 6.69, 8.54]], "Ti": [[7.39, 1.99, 2.13], [8.78, 6.21, 0.78], [1.57, 7.22, 0.5], [2.58, 7.52, 3.71], [4.47, 5.16, 4.16], [5.26, 8.38, 1.13], [7.34, 4.13, 4.94], [6.45, 7.61, 4.17], [5.68, 10.77, 10.33]]}}, "density": {"method": "The volume that VASP's r²SCAN+rVV10 gave after the learned potential's quench.", "known_error": "It was 4% from the measured density (root mean square) in 45 oxide glasses and dense films.", "g_per_cm3": 5.84}, "thermal_conductivity": {"method": "Calculated by the harmonic theory of Allen and Feldman, in r²SCAN+rVV10 without spin, by our plane-wave PAW DFT code. That relaxed the cell's atoms again at its volume, to 0.003 eV/Å, and found its force constants by perturbation theory, at 500 eV and Γ. They were interpolated to 4×4×4 wavevectors, with the long-ranged forces of the Born charges. A mode's diffusivity sums its couplings to the others by the heat flux, and we gave that sum's delta function a Gaussian's standard deviation of 1.2 meV, which is four spacings of the lower half of the modes. The modes have Bose–Einstein statistics, and the structure is frozen at every temperature. Anharmonicity, the long free paths of sound waves, any electrons' heat and a film's interfaces are left out.", "known_error": "It usually reads low, and it failed its check on films. For about 55 bulk oxide glasses at room temperature, it gave a median 0.8 of the measured value, and 0.65 to 1.1 for eight in ten. About a quarter of those were measured as diffusivities, which we multiplied by our own heat capacities. For 19 oxide and nitride films the median was 0.8 too, but that range was 0.5 to 1.6, and it predicted the changes between one laboratory's films no better than assuming none. In–Zn and In–Ga–Zn oxides read 0.45 to 0.75, and no oxide of Hf or Zr could be checked. Other temperatures are nearly unchecked, and the cold values can be much lower still, as Si₃N₄'s was at 100 K.", "at_300_k_w_per_m_k": 0.714, "along_x_y_and_z_at_300_k_w_per_m_k": [0.688, 0.746, 0.708], "by_temperature_w_per_m_k": {"100 K": 0.353, "150 K": 0.486, "200 K": 0.585, "250 K": 0.658, "300 K": 0.714, "400 K": 0.788, "500 K": 0.831, "600 K": 0.859}}, "dielectric_response": {"method": "Perturbation theory in r²SCAN+rVV10 by our DFT code, on a shifted 2×2×2 mesh, with the ions' part from the harmonic modes at Γ. One soft mode can dominate that part in a cell.", "known_error": "These weren't themselves checked against measurements. In 356 oxide cells both constants were a median 2% above those of a method in VASP, whose static constant erred by about 25% against measured oxides. That one was 1.6 to 1.8 times too high for five of nine films with much La or Zr, and only 0.4 to 0.6 of the four highest measured constants, those of Nb₂O₅, SrTa₂O₆, LaLuO₃ and a bismuth borate.", "electronic_dielectric_constant": 4.25, "static_dielectric_constant": 16.4, "mean_born_charges_e": {"Al": 3.28, "Nb": 5.86, "O": -2.4, "Ta": 6.19, "Ti": 4.65}}, "run_times": ["r²SCAN+rVV10 relaxation, perturbation theory with a field and Allen–Feldman sums in our DFT code (100 atoms): 677 s on 16 vCPUs (AMD EPYC)."]}